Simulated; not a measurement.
{"formula": "NaC4N3", "space_group": "P-1", "property": "lattice thermal conductivity", "of": {"temperature_K": 600}, "method": {"name": "the phonons' Boltzmann equation with three-phonon, four-phonon and isotope scattering, and wave-like tunnelling between branches, on forces from r²SCAN", "program": "The DFT code, phono3py 4.13 and FourPhonon 1.3, with our own scripts for the force constants", "known_error": "In our tests near 300 K, some in PBEsol, crystals that were too anharmonic for this method or had imaginary modes came out at 0.3 to 4 times the measured value."}, "notes": ["The crystal is taken as perfectly ordered, and any mixing of its elements on one kind of site, as in a solid solution, would usually lower the conductivity, and greatly if their masses differ widely.", "An element's sites are numbered in the order in which the structure lists them.", "Wavevectors q are in the reciprocal axes of the conventional cell.", "The remaining notes are on the crystal's structure and ground state.", "The gap in r²SCAN is typically 20 to 30% too narrow, by our tests."], "caution": "Some of these results are doubtful; see the notes after them.", "structure": {"cell": {"a": 3.693, "b": 7.672, "c": 9.248, "alpha": 73.89, "beta": 90, "gamma": 80.22}, "sites": [["Na", "2i", 0.1792, 0.1517, 0.3409], ["C", "2i", 0.2345, 0.2299, 0.9494], ["C", "2i", 0.2516, 0.1825, 0.7003], ["C", "2i", 0.2871, 0.2926, 0.7945], ["C", "2i", 0.3585, 0.4706, 0.7334], ["N", "2i", 0.1901, 0.182, 0.0774], ["N", "2i", 0.2235, 0.0913, 0.6206], ["N", "2i", 0.4161, 0.6196, 0.684]], "relaxed_in": "r²SCAN", "starting_structure": "a calculated one from the Materials Project"}, "values": {"conductivity_W_per_m_K": null}, "ground_state": {"method": "r²SCAN", "program": "dft", "energy_above_hull_meV_per_atom": 304, "magnetic_order": "none"}, "notes_on_the_results": {"notes": ["The conductivity isn't settled, since the calculation gives its phonons a mean width of 58.8% of their frequencies, counting none as over 100%, which is too wide for the method, whose limit is 8%. That width may be the method's error, since the crystal has stiff bonds, with phonons up to 2303 cm⁻¹, and where such bonds swing, as in a molecular ion, this method can overstate four-phonon scattering. Without four-phonon scattering, whose calculated rates are unsure once they are so high, the mean width would be 4.7%. The fitted force constants give no imaginary phonon.", "The solution itself came to 1.79 W/(m K), as a mean over directions. That and the figures below may be far off, and count as no values. In our tests, crystals that were too anharmonic mostly came out at 0.4 to 0.9 times their measured conductivities, but CuI at 4 times. The force constants were fitted to the forces in 142 randomly displaced supercells, with Born charges found by perturbation theory with r²SCAN.", "By direction, the solution came to 0.53 W/(m K) along a, 2.26 along b and 2.89 along c, and its principal values are 0.21, 2.28 and 2.90. The lowest lies 13° from the normal to b and c.", "The heat capacity is 2.14 MJ/(m³ K). In displacements as large as classical thermal motion's, the cubic forces are 23% of the harmonic ones. The strongest bonds set that figure, which says little of a loosely held atom. Over all the modes, most of which carry little heat, the phonons' widths are on average 58.8% of their frequencies, and would be 4.7% without four-phonon scattering. Four-phonon collisions make 67% of the scattering of those that carry the heat.", "Half of the heat is carried by phonons below 40 cm⁻¹, and nine tenths below 114, in a spectrum that reaches 2303 and whose widest gap runs from 1280 to 2209. Half is carried by free paths of over 1.8 nm, in modes that hold 0.63% of the heat capacity. Half is carried by phonons that are faster than 2.5 km/s, and half by those that live longer than 0.57 ps. These medians follow whichever modes still carry the heat, so more scattering can raise them. Those figures are of the mean over directions. In the worst one, half of the heat is carried by modes that hold 0.60% of the heat capacity, and the carriers' velocities have a median component that way of 1.4 km/s, and their lifetimes a median of 0.46 ps. In the best, those are 0.64%, 2.0 km/s and 0.33 ps.", "By frequency, in steps of 20 cm⁻¹ from zero, the shares of the heat are 29, 21, 18, 10, 8, 5, 3, 1 and 1%, with 4% above 180. By branch, counted from the lowest at each wavevector, the first 6 carry 34, 25, 12, 5, 2 and 2%, and the other 42 together 19%.", "These are the 8 modes with the largest shares of the heat on this mesh of 455 wavevectors, each with its number of equivalent wavevectors, its frequency, speed and lifetime, and their joint share: branch 1 at q = (1/13, 0, 0), ×2, 2 cm⁻¹, 5.7 km/s, 5.9 ps, 16.7%; branch 2 at q = (1/13, 0, 0), ×2, 14 cm⁻¹, 2.5 km/s, 4.5 ps, 2.4%; branch 2 at q = (0, 1/7, 0), ×2, 16 cm⁻¹, 2.9 km/s, 3.4 ps, 2.3%; branch 3 at q = (1/13, 0, 0), ×2, 26 cm⁻¹, 3.9 km/s, 1.7 ps, 2.2%; branch 2 at q = (0, 0, 1/5), ×2, 18 cm⁻¹, 2.4 km/s, 3.8 ps, 1.9%; branch 2 at q = (1/13, 1/7, 0), ×2, 21 cm⁻¹, 2.7 km/s, 3.0 ps, 1.8%; branch 3 at q = (0, 1/7, 0), ×2, 33 cm⁻¹, 5.2 km/s, 0.79 ps, 1.6%; branch 1 at q = (1/13, −1/7, 0), ×2, 10 cm⁻¹, 3.3 km/s, 2.0 ps, 1.5%. The modes nearest Γ also stand for the longer waves that the mesh misses, so their shares, and those of the lowest frequencies, depend on the mesh. The four-phonon rates are sampled at random, so the lifetime and share of a mode that is scattered mostly that way can be far off.", "It would be 36% higher without four-phonon scattering, the same with one isotope of each element, and the same by relaxation times, which treat every collision as resisting the flow. Tunnelling between modes gives 91% of it, or 1.6 W/(m K), which is left out of the shares of the heat above. In grains of 100 nm, whose walls scatter every phonon, it is 1.78 W/(m K), or 99% as much. That includes 1.6 W/(m K) of tunnelling, which was calculated again with the walls' scattering added to the modes' widths. Of the heat in those grains, tunnelling aside, half is carried below 44 cm⁻¹ and nine tenths below 117, and the lowest three branches carry 69%. With tunnelling, the conductivity within such a grain is 0.52 W/(m K) along a, 2.23 along b and 2.89 along c. Tunnelling isn't calculated again for the mean values without four-phonon scattering and with one isotope of each element, but is held at 1.6 W/(m K).", "By the fitted force constants, the lowest optical mode at Γ is 52 cm⁻¹, with 59% of its kinetic energy on N (27% on N3 and 17% on N1), 23% on C (11% on C4) and 19% on Na; and the lowest mode of the waves that double the cell, at q = (0, 0, 1/2), is 24 cm⁻¹, moving the atoms mostly along a, with 43% of its kinetic energy on N (19% on N3 and 19% on N2), 30% on Na and 28% on C (11% on C4 and 11% on C2). Under 40 cm⁻¹ the fit can be off by tens of cm⁻¹, and can hide a weak instability. A mode can be low because its atoms are heavy, so these shares needn't show which atom is held most loosely.", "At 600 K its phonons are strongly damped. Heat then also shifts their frequencies, which is left out, and can change the value by a third or more. The widths and the four-phonon share may be too high, and the conductivity too low, since the crystal has stiff bonds, with phonons up to 2303 cm⁻¹, and where such bonds swing, as in a molecular ion, this method can overstate four-phonon scattering.", "In its harmonic spectrum, by frozen waves, a mode at Γ or on the zone's boundary is too soft, beside the calculation's noise, to be sure of its frequency or that it's real."]}, "run_times": {"this_property": ["Drawing of randomly displaced supercells: 2 s on 4 vCPUs (AMD EPYC).", "r²SCAN single point, 116 runs: from 4 s (48 atoms, 8 k-points) to 22 s (64 atoms, 2×2×2 k-mesh) on 16 vCPUs, summing to 19 min.", "r²SCAN single point, 30 runs (4 k-points): from 17 s (48 atoms) to 42 s (64 atoms) on 4 vCPUs (Intel Xeon), summing to 12 min.", "r²SCAN DFPT permittivity and Born charges with their ground state (16 atoms, 36 k-points, further k-points of its own for the field's response): 16 s on 16 vCPUs (Intel Xeon).", "phono3py and FourPhonon, phonon Boltzmann transport with three-phonon scattering and randomly sampled four-phonon processes, after a fit of force constants to given forces (16 atoms, 455 three-phonon q-points): 11 min on 16 vCPUs (AMD EPYC).", "Together these used 8.9 vCPU-hours."]}}